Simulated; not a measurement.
{"formula": "Cs2NaAmBr6", "space_group": "Fm-3m", "property": "electric field gradients and quadrupole couplings", "method": {"name": "r²SCAN+rVV10", "program": "dft", "known_error": "In our tests on 74 crystals, none a known magnet or with a U, 83 quadrupole couplings lay typically 10% from the measured ones, but small ones can be far off, and in four salts with nearly degenerate d orbitals Fe's Mössbauer splittings were mostly 1.6 to 3 times too large."}, "notes": ["The gradients are for atoms at rest. Vzz is the tensor's principal value of largest size. A coupling is the size of eQVzz/h, for the isotope's tabulated quadrupole moment Q (Stone, IAEA, INDC(NDS)-0833, 2021).", "Spin–orbit coupling is left out, which can move the gradients at and beside Am. In our tests it moved some heavy elements' by next to nothing, and Bi's in Bi₂Se₃ by over half.", "The gradients are those of the magnetic state, whose order, uneven filling of the orbitals or slight distortion can give a site a gradient or an asymmetry that the structure's symmetry forbids. Where it makes a site's atoms differ, the largest is given. An NQR line leaves out the hyperfine field of that order, which would split it.", "The remaining notes are on the crystal's structure and ground state.", "Nearly all the compounds of Am from which the hull is built are copies of like elements' compounds, so a missing competing phase is likelier than usual.", "A partly filled 5f shell has several states in r²SCAN, and a calculation can end in one that is up to 0.1 eV per atom above the lowest, with another gap and another ranking of the magnetic orders. In our tests against measurement, r²SCAN bound trivalent americium too weakly, by about 0.8 eV for each Am atom, and tetravalent by 0.4. So it can make americium divalent where it really isn't.", "The ground state's moments on americium are the spins alone, without the orbital moments that spin–orbit coupling brings. In trivalent americium, the usual kind, the orbital moment cancels the spin, so americium may really have no moment.", "r²SCAN puts the filled 5f levels of americium too high and the empty ones too low, so the real gap may be much wider than r²SCAN's, as it was by 1.5 to 2 eV in our tests of three dioxides.", "With spin–orbit coupling a gap in r²SCAN+rVV10 is usually too narrow, so it needn't be nearer the real one than the gap without.", "r²SCAN+rVV10 can choose the wrong magnetic order, or give one to a crystal that really has none."], "caution": "The crystal's structure or ground state is in some doubt; see the notes after the results.", "structure": {"cell": {"a": 11.331}, "sites": [["Cs", "8c", 0.25, 0.25, 0.25], ["Na", "4a", 0, 0, 0], ["Am", "4b", 0.5, 0.5, 0.5], ["Br", "24e", 0.2501, 0, 0]], "relaxed_in": "r²SCAN+rVV10", "starting_structure": "a guess, made by putting other elements into another crystal's structure, with its cell estimated from like compounds, by learned potentials and a fit to DFT's volumes"}, "values": {"sites": {"Cs": {"Vzz_1e21_V_per_m2": -0.27, "asymmetry": 0.0, "isotope": "133Cs", "quadrupole_coupling_size_MHz": 0.022, "highest_NQR_line_MHz": 0.005}, "Na": {"Vzz_1e21_V_per_m2": -0.012, "asymmetry": 0.0, "isotope": "23Na", "quadrupole_coupling_size_MHz": 0.03, "highest_NQR_line_MHz": 0.015}, "Am": {"Vzz_1e21_V_per_m2": null}, "Br": {"Vzz_1e21_V_per_m2": 7.09, "asymmetry": 0.2, "Vzz_axis": "along its bonds to Am and Na", "isotope": "79Br", "quadrupole_coupling_size_MHz": 52.9, "highest_NQR_line_MHz": 26.6}}}, "ground_state": {"method": "r²SCAN+rVV10", "program": "dft", "energy_above_hull_meV_per_atom": 3, "magnetic_order": "ferromagnetic", "kind_of_order_is_decided_in_this_method": false}, "notes_on_the_results": {"notes": ["In 10²¹ V/m², Vzz comes out as +2.48 (asymmetry 0.00) at Am. That isn't given as a value, since the f shell may be partly filled, and this calculation can't be relied on for which of its orbitals are filled.", "By Löwdin's projections, Br's p orbital along the axis of Vzz holds 1.77 electrons, and the two across it 1.83 each on average. These counts move charge from anions to cations, so they compare only between sites with like neighbours, and to about 0.03 electron. In our tests an imbalance of under 0.2 electron followed the gradient poorly.", "The remaining notes are on the crystal's structure and ground state.", "The magnetic order is undecided, since the lowest states are too close to rank with confidence.", "A distortion to a lower symmetry strains the crystal by up to 1.1% and shifts atoms by up to 0.02 Å, which is averaged out in the structure that is given."]}, "run_times": {"this_property": ["r²SCAN+rVV10 single point with electric field gradients (10 atoms, 5×5×5 k-mesh, spin-polarised): 41 s on 16 vCPUs (Intel Xeon).", "r²SCAN+rVV10 single point (10 atoms, 5×5×5 k-mesh, spin-polarised): 17 s on 16 vCPUs (AMD EPYC).", "Together these used 15 vCPU-minutes."]}}